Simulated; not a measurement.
{"step": "MoOBr* → MoBr* + O*", "face": "Mo(321)", "about": "Part of a network of reactions for the thermal atomic layer deposition of Mo on itself. The slab was cut from the crystal at rev-vdW-DF2's lattice (a = 3.149 Å), and is 8.2 Å thick, with its lowest 45% of atoms held. It has narrow (110) terraces, between close-packed steps. In rev-vdW-DF2's tests of this slab with Cl, CO and an adatom, a finer k-mesh than the energies' moved an energy of adsorption by up to 0.02 eV (0.9%), a wider cell (where the site was the same) by 0.010 eV (0.5%), and more held layers by 0.007 eV (0.4%), where the percentages are of those energies' mean size.", "method": "Plane-wave PAW DFT in our DFT code. rev-vdW-DF2 made the structures and vibrations, from starts that learned potentials proposed, and r²SCAN+rVV10, optB88-vdW and RPBE are single points on those structures. optB88-vdW is close kin to rev-vdW-DF2, so their agreement shows little, and RPBE has no dispersion, so it binds large fragments too weakly. A star marks what is adsorbed. Each fragment is alone in its cell on a clean face, where a film that grows is crowded and rough. Energies are electronic, with no zero-point energy unless they say so. The slab is Mo66, with its lowest 30 atoms held, in a cell of 1.11 nm² by 25 Å, with a dipole correction. Its k-mesh is 2×2 shifted for structures and 3×3 for energies, which are extrapolated from a Gaussian smearing of 0.2 eV. Each energy had a search for lower electronic states. rev-vdW-DF2's also tested for a magnet, and the other methods have spin only where it found one. Wavenumbers are with the slab held still, so by the reduced mass the stretch of a bond to one of its atoms is too low, by up to about half where that atom is much the lighter. Reactants and products are each at their lowest found, and apart, from runs that aren't among those timed here. Atoms count as bonded within 1.22 times the sum of their covalent radii plus 0.1 Å, and hollows of different stacking aren't told apart.", "search": "The learned potential PET-MAD began 18 scans and 40 guesses with the bonds half made, and refined the lowest, which it also tried at 24 other places. Another learned potential climbed from 32 copies of the lowest tops. A second search began from a low pose of MoOBr* that DFT had relaxed, and DFT also tried pulling that apart. DFT tried 2 of the lowest paths, and a lower one may exist. Moves between sites and conformers are taken to be faster than the step. One calculator jumped between all these structures, which is the likely cause of any warning on its trajectory's energy.", "known_errors": ["Against 15 barriers of small molecules on Ru, Rh, Ir and NiAl, derived from measurements (three are those of functionals that match molecular beams, one of them RPBE), the mean absolute error was 0.41 eV (46% of the mean size) in rev-vdW-DF2, 0.50 (55%) in r²SCAN+rVV10, 0.35 (39%) in optB88-vdW and 0.16 (18%) in RPBE. On average rev-vdW-DF2 put the 7 from the gas 0.56 eV (77%) too low, the 5 splittings on the surface 0.29 eV (31%) too low and the 3 recombinations 0.28 eV (22%) too high. In rev-vdW-DF2, 29 differences between them of over 0.2 eV (0.87 on average) were 58% off, and 86% had the right sign. So rev-vdW-DF2 missed our pass mark (0.2 eV and 25%, with differences under 50% off and 85% right in sign). RPBE met it. Trends between faces are barely tested. No measured case had a halogen, a precursor or a large ligand, or was on Mo or a silicide.", "In all 26 whole reactions that were checked against tabulated enthalpies (of metal halides, carbonyls and RuO₄), all four methods put the way from the gaseous precursor to the film too far uphill, by a mean 1.6 to 1.9 eV a molecule (47% to 57% of the mean size). Their spread doesn't show this error, and how it's shared among the steps is unknown.", "A random 162 steps were searched again on PET-MAD alone, about three times as hard and from another seed. In rev-vdW-DF2 its top was over 0.1 eV lower (about 14% of a typical barrier) in 24, and that much higher in 11. Only 10 of the lower ones were converged saddles that lead to the products, and those were at most 0.5 eV lower.", "As a test of the program alone, VASP made r²SCAN+rVV10 single points on the same structures for 1099 steps of smaller fragments without spin. Its barriers differed from our DFT code's by a mean 0.004 eV (0.6% of their mean size), and by at most 0.03."], "outcome": "The top is a saddle that was converged on DFT's forces, with a negative curvature along its mode. DFT relaxations from its two sides gave the structures before and after it. Those could stop at 0.05 eV/Å, so either may be a shelf and no true minimum.", "top_above_the_reactants_eV": {"rev-vdW-DF2": 0.65, "r²SCAN+rVV10": 0.63, "optB88-vdW": 0.64, "RPBE": 0.57, "range": "0.08 eV, 13% of their mean size (0.02 eV without RPBE)"}, "reaction_energy_eV": {"rev-vdW-DF2": -0.14, "r²SCAN+rVV10": -0.19, "optB88-vdW": -0.14, "RPBE": -0.19, "range": "0.05 eV, 30% of their mean size (0.05 eV without RPBE)", "signs": "agree"}, "rates": {"about": "By transition-state theory, at kT/h over the highest in free energy of the top and the two sides, with no tunnelling, diffusion or count of equivalent paths. Where two fragments meet, a constant is per site, and is to be multiplied by both coverages. The adsorbate's atoms vibrate harmonically on a rigid slab, with imaginary modes and those under 50 cm⁻¹ raised to that, which understates the entropy of what is loosely bound.", "°C": [200, 300, 400], "forward": {"rev-vdW-DF2_zero_point_change_to_the_top_eV": -0.02, "rev-vdW-DF2_prefactor_over_the_top_at_300_°C_per_s": "6.1e+12", "log10_rate_constant_per_s": {"rev-vdW-DF2": [6.0, 7.2, 8.1], "r²SCAN+rVV10": [6.2, 7.4, 8.2], "optB88-vdW": [6.2, 7.4, 8.2], "RPBE": [6.9, 7.9, 8.7], "range": [0.9, 0.7, 0.6], "range_without_RPBE": [0.2, 0.2, 0.1]}}, "backward": {"rev-vdW-DF2_zero_point_change_to_the_top_eV": -0.01, "rev-vdW-DF2_prefactor_over_the_top_at_300_°C_per_s": "5.9e+12", "log10_rate_constant_per_s": {"rev-vdW-DF2": [4.4, 5.9, 6.9], "r²SCAN+rVV10": [4.1, 5.7, 6.7], "optB88-vdW": [4.7, 6.1, 7.1], "RPBE": [4.8, 6.2, 7.2], "range": [0.7, 0.5, 0.5], "range_without_RPBE": [0.6, 0.4, 0.4]}}}, "in_rev-vdW-DF2": {"apart": {"MoOBr*": "Mo to 6 Mo; Br to 2 Mo; O to 2 Mo", "MoBr*": "Mo to 6 Mo; Br to 2 Mo", "O*": "O to 3 Mo"}, "along_the_path": {"before": {"eV_against_the_top_on_the_structures_mesh": -0.07, "parting_Mo1–O3_Å": 2.15, "bonded": "Mo to 4 Mo; Br to 2 Mo; O to 2 Mo"}, "top": {"eV_against_the_top_on_the_structures_mesh": 0.0, "parting_Mo1–O3_Å": 2.58, "bonded": "Mo to 6 Mo; Br to 2 Mo; O to 2 Mo"}, "after": {"eV_against_the_top_on_the_structures_mesh": -0.54, "parting_Mo1–O3_Å": 3.78, "bonded": "Mo to 6 Mo; Br to 2 Mo; O to 2 Mo"}}, "at_the_top": {"bonds_to_the_slab_Å": {"Mo1–Mo(s)": [2.48, 2.54, 2.61, 2.63, 3.28, 3.46], "Br2–Mo(s)": [2.62, 2.74], "O3–Mo(s)": [1.93, 2.03]}, "own_bonds_Å": {"Mo1–Br2": 2.92}, "bader_charge_e": -1.32, "bader_charges_e": {"Mo1": 0.23, "Br2": -0.51, "O3": -1.04}, "work_function_eV": {"clean": 4.45, "with_it": 4.59}, "d_band_centre_of_the_bonded_atoms_when_clean_eV": -0.19, "largest_move_of_a_slab_atom_Å": 0.23, "wavenumbers_cm-1": "96i 42 87 103 142 160 199 376 535", "structure_Å": "Mo1 0.00 0.00 0.66; Br2 -2.26 -0.68 2.38; O3 0.11 -2.49 1.36; Mo(s) 0.68 -1.31 -1.49; Mo(s) -1.33 0.59 -1.43; Mo(s) -0.35 2.98 -0.67; Mo(s) 1.68 1.18 -0.73; Mo(s) -1.49 -2.11 0.17; Mo(s) -3.41 -0.17 0.09; Mo(s) 0.68 -3.84 0.11"}}, "run_times": ["a search for a fragment's poses with the learned potential PET-MAD (69 atoms): 299 s on 16 vCPUs (AMD EPYC).", "a search for a step's saddles with the learned potential PET-MAD, 2 runs (69 atoms): 772 to 1,196 s each on 16 vCPUs (AMD EPYC).", "rev-vdW-DF2 search for a saddle and its ends in our DFT code, with the learned potential PET-MAD choosing the steps, 3 runs (69 atoms): 1,617 to 6,481 s each on 16 vCPUs (AMD EPYC, Intel Xeon).", "rev-vdW-DF2 relaxation of a slab in our DFT code (66 atoms): 29 s on 16 vCPUs (AMD EPYC).", "rev-vdW-DF2 single point on a slab in our DFT code, with a search for lower electronic states, 3 runs (66 to 69 atoms): 16 to 389 s each on 16 vCPUs (AMD EPYC).", "r²SCAN+rVV10 single point on a slab in our DFT code, with a search for lower electronic states, 2 runs (66 to 69 atoms): 117 to 217 s each on 16 vCPUs (AMD EPYC).", "optB88-vdW single point on a slab in our DFT code, with a search for lower electronic states, 2 runs (66 to 69 atoms): 36 to 65 s each on 16 vCPUs (AMD EPYC).", "RPBE single point on a slab in our DFT code, with a search for lower electronic states, 2 runs (66 to 69 atoms): 34 to 57 s each on 16 vCPUs (AMD EPYC).", "searches for saddles and their ends with a learned potential, and not DFT (69 atoms): 6 s on one shared H100.", "rev-vdW-DF2 force constants of an adsorbate by finite differences in our DFT code (69 atoms): 233 s on 16 vCPUs (AMD EPYC)."]}